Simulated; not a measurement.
{"formula": "SiC", "space_group": "P6_3mc", "property": "point defect", "of": {"defect": "B on C's site"}, "method": {"name": "HSE06 supercell at one k-point, with the atoms relaxed from where r²SCAN left them after a search in PBEsol, and corrected for its size, with r²SCAN's changes of energy in a larger supercell of 156 atoms", "program": "VASP 6.6.1, with our DFT code for the band gap and the permittivities, and pydefect 0.10.1 for the correction", "known_error": "Only two deep acceptors' levels were checked, which were 0.06 and 0.13 eV deeper than measured; those tests had no larger supercell and no relaxation in the hybrid."}, "notes": ["Charges from +3 to −1 were calculated, in a supercell of 64 atoms whose images lie 9.6 Å apart. There, at one mean-value k-point, away from Γ, VASP relaxed 20 defect structures with PBEsol, and then, with r²SCAN, the best at each charge that the defect held. A relaxation stops, often at its first step in the second functional, once it is predicted to gain under 4 meV more in the first or 8 meV in the second, and that gain is counted. One that runs out of steps may have up to 50 meV left. The size correction (after Kumagai and Oba) uses a static permittivity of 9.6 to 10.7 by axis.", "Each charge's spin was chosen in PBEsol, at a k-point that splits degenerate levels, so a higher one may be the true one. Only the nearest neighbours are listed, so longer bonds may be left out.", "The remaining notes are on the crystal's structure and ground state.", "The gap in r²SCAN is typically 20 to 30% too narrow, by our tests."], "caution": "Some of these results are doubtful; see the notes after them.", "values": {"host_band_gap_eV": 3.16, "stable_charges": [0, -1], "further_charges_may_be_stable": true, "transition_levels": [{"charges": "0/-1", "above_valence_band_eV": 0.62, "below_conduction_band_eV": 2.54}], "capture_of_a_carrier": {"charge_before": 0, "captures": "electron", "zero_phonon_line_eV": 2.54, "relaxation_energy_eV": 0.38, "mean_phonon_energy_meV": 87, "huang_rhys_factor": 4.4, "classical_barrier_to_nonradiative_capture_eV": 3.09, "emission_peak_if_radiative_eV": 2.17, "emission_width_at_300_K_eV": 0.44}}, "measured": ["Measured on SiC (phase not stated): defect level above the valence band 0.3 eV (for B, acceptor, approximate).", "Measured on SiC (6H, P63mc): defect level above the valence band 0.65 eV (for B, acceptor).", "Measured on SiC (6H, P63mc): defect level above the valence band 723 meV (for B, acceptor, cubic site, photoluminescence).", "Measured on SiC (4H, P63mc): defect level above the valence band 285 meV (for B, shallow acceptor).", "Measured on SiC (6H, P63mc): defect level above the valence band 0.723 eV (for B, acceptor)."], "structure": {"cell": {"a": 3.075, "c": 5.048}, "sites": [["Si", "2b", "1/3", "2/3", 0], ["C", "2b", "1/3", "2/3", 0.3758]], "relaxed_in": "r²SCAN", "starting_structure": "a measured one from the Crystallography Open Database"}, "ground_state": {"method": "r²SCAN", "program": "our DFT code", "energy_above_hull_meV_per_atom": 0, "magnetic_order": "none"}, "notes_on_the_results": {"notes": ["VASP then relaxed the perfect cell and six of the defect's structures in HSE06, on the same lattice. The perfect cell's atoms hardly moved. The valence-band top is the perfect cell's highest level, moved by r²SCAN's step from its k-point to the true top, and the gap of 3.2 eV is HSE06's by our DFT code.", "A charge of +1 isn't counted, since its last carriers may belong to the host, and stay near the defect only in so small a cell. But it may be a real state of the defect.", "With r²SCAN, VASP also relaxed the states that are stable or nearly so in a larger supercell, of 156 atoms whose images lie 12.2 Å apart, and corrected them likewise. That changed their energies by +0.09 eV at 0 and 0.00 eV at −1. HSE06 wasn't run in that cell, and its energies at those charges are given the same changes.", "As the Fermi level rises through the gap, the defect's charge seems to go from +1 to 0, then −1. (+1/0) isn't settled, and came out 0.28 eV above the valence-band top and 2.88 eV below the conduction-band bottom. (0/−1) lies 0.62 eV above the valence-band top and 2.54 eV below the conduction-band bottom.", "Counting from the valence-band top, the study from r²SCAN's energies, in the same gap, has (0/−1) at 0.82 eV.", "At a charge of −1, it has 4 Si at 1.91 Å, where C had 4 Si at 1.89 Å. At a charge of 0, with one unpaired electron, it has 4 Si at 1.92 to 1.97 Å, where C had 4 Si at 1.89 Å. At a charge of +1, with two unpaired electrons, it has 4 Si at 1.94 to 2.01 Å, where C had 4 Si at 1.89 Å.", "The defect's own relaxation in HSE06 gained 0.06 eV at +3, 0.03 eV at +2, 0.04 eV at +1, 0.02 eV at 0 and 0.00 eV at −1.", "At a charge of 0 the defect can capture an electron from the conduction-band bottom, which frees 2.54 eV. The atoms then move, by 0.7 amu^½ Å in mass-weighted distance, and give 0.38 eV to phonons, so the emission peaks at 2.17 eV. Of that relaxation, 0.11 eV is the correction for the cell's size, mostly for the ions' polarisation beyond it. The motion and its forces are only those within the cell. By the forces that set off that motion, the phonons' mean energy is 87 meV, and so the Huang–Rhys factor is 4.4. That makes the band 0.43 eV wide at half its height in the cold, and 0.44 eV at 300 K. The two states' parabolas cross 3.1 eV up, which is the classical barrier to capture without light. Any error in HSE06's gap passes into these energies. Stiff modes rule the phonons' mean energy, so the Huang–Rhys factor is a lower bound. In our one test, HSE06 put the emission of C in GaN 0.6 eV too low.", "HSE06 often makes so wide a gap too narrow, by a few tenths of an eV or, in the widest, by over 2 eV, so levels may lie further from one edge or both than is given, and one just inside the true gap may be missed.", "Another form of this crystal is 4 meV per atom lower, so this one may be unstable to a distortion that this supercell can't hold.", "The remaining notes are on the crystal's structure and ground state.", "Another structure of this formula is level with the crystal within the error of its estimate. The estimate rests on a stored DFT result in VASP's r²SCAN, shifted by a fit to the scale of our DFT code's r²SCAN. Only the shift depends on a structure that a learned potential relaxed."]}, "run_times": {"this_property": ["Our DFT code, r²SCAN single point (4 atoms, 320 k-points): 3 s on 4 vCPUs (AMD EPYC).", "Our DFT code, HSE06 single point with band energies (4 atoms, 320 k-points, bands at 1 k-point): 7 s on 16 vCPUs (AMD EPYC).", "Our DFT code, r²SCAN single point with band energies (4 atoms, 600 k-points, bands at 4 k-points): 3 s on 4 vCPUs (AMD EPYC).", "Our DFT code, r²SCAN DFPT Γ-point phonons, permittivity and Born charges with their ground state (4 atoms, 320 k-points, 320-point k-mesh for the density and further k-points of its own for the field's response): 12 s on 4 vCPUs (AMD EPYC).", "pydefect, finite-size charge corrections, 34 runs: 1 to 5 s each on 4 vCPUs, summing to 73 s.", "Its runs, timed or not, include those on the perfect crystal, and the semilocal search for the defect's structures."]}}